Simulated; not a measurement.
{"formula": "Hf3Fe8Ir", "space_group": "R3m", "property": "magnetic ground state among collinear orders", "method": {"name": "r²SCAN", "program": "dft", "known_error": "On metals of V to Ni other than oxides and halides in our tests, it told rightly whether a magnet has a net moment or is an antiferromagnet in 82 of 96, made strong magnets' net moments 14% too large on average, and gave moments to 13 of 22 that have no magnetic order. Its competing phases and elements may have used any of our builds. Put on one zero, their energies agreed within 0.13 meV per atom in nine of ten, but about one magnetic run in fifty ended in another state."}, "notes": ["The moments are spins alone, and a site's is that within a sphere whose radius is about 0.4 of its atom's shortest bond.", "A label such as Hf1 counts that element's sites, in the structure's order.", "The values with spin–orbit coupling rest on a further run, with no atom moved and the spins started along c. All the others leave it out.", "Moments that are too large can reverse the polarisation's sign, as they do in iron.", "r²SCAN puts the magnetic metals Cr, Fe and Co too low in energy beside many of their compounds, so one that has been made can seem unstable, most of all where that element is among its competing phases.", "In our tests r²SCAN made most magnetic metals' net moments too large, a few by over half. A weak moment can be several times too large, and even a large one may not be real.", "The magnetic orders were compared without spin–orbit coupling, which is strong on Ir, and can change which is lowest."], "caution": "Some of these results are doubtful; see the notes after them.", "structure": {"cell": {"a": 4.913, "c": 24.088}, "sites": [["Hf", "3a", 0, 0, 0], ["Hf", "3a", 0, 0, 0.1282], ["Hf", "3a", 0, 0, 0.5093], ["Fe", "3a", 0, 0, 0.3164], ["Fe", "3a", 0, 0, 0.8164], ["Fe", "9b", 0.1666, 0.8334, 0.3994], ["Fe", "9b", 0.1673, 0.8327, 0.9003], ["Ir", "3a", 0, 0, 0.6304]], "relaxed_in": "r²SCAN", "starting_structure": "a calculated one, made by putting other elements into a structure from the Materials Project or the Crystallography Open Database and relaxing it with the learned potential PET-OMat"}, "values": {"magnetic_order": "ferrimagnetic", "kind_of_order_is_decided_in_this_method": true, "net_moment_μB_per_formula_unit": 18.07, "magnetisation_T": 1.25, "site_moments_μB": {"Hf1": -0.38, "Hf2": -0.55, "Hf3": -0.45, "Fe1": 2.74, "Fe2": 2.5, "Fe3": 2.54, "Fe4": 2.6, "Ir": 0.81}, "spin_polarisation_at_fermi_level_percent": -33, "with_spin_orbit": {"sizes_of_spin_moments_μB": {"Hf": {"from": 0.38, "to": 0.54}, "Fe": {"from": 2.5, "to": 2.73}, "Ir": 0.79}, "net_spin_moment_μB_per_formula_unit": 18.07}, "without_it_on_the_same_k_points": {"sizes_of_spin_moments_μB": {"Hf": {"from": 0.38, "to": 0.55}, "Fe": {"from": 2.5, "to": 2.74}, "Ir": 0.82}, "net_spin_moment_μB_per_formula_unit": 18.11}, "list_of_orders": [{"order": "parallel spins on Fe1, Fe2, Fe3 and Fe4 with Hf2 opposed", "energy_meV_per_magnetic_atom": 0}, {"order": "spins opposed in all of the Fe1–Fe4 pairs at 2.44 Å, none of the Fe1–Fe3 pairs at 2.45 Å, none of the Fe2–Fe3 pairs at 2.47 Å and none of the Fe2–Fe4 pairs at 2.47 Å", "energy_meV_per_magnetic_atom": 58}, {"order": "spins opposed in none of the Fe1–Fe4 pairs at 2.44 Å, none of the Fe1–Fe3 pairs at 2.45 Å, none of the Fe2–Fe3 pairs at 2.47 Å and all of the Fe2–Fe4 pairs at 2.47 Å", "energy_meV_per_magnetic_atom": 82}]}, "ground_state": {"method": "r²SCAN", "program": "dft", "energy_above_hull_meV_per_atom": 50}, "notes_on_the_results": {"notes": ["By their coarse meshes of k-points, the list's energies can be several meV off.", "The polarisation is averaged over about 0.1 eV, and is negative since it favours the minority spin.", "This is the lowest state found from 20 collinear starts. The list's distances and energies, per Fe, are from rougher runs with fewer k-points, on the structure relaxed from parallel spins. With the two compared states relaxed and with the full k-points, the best other state of short period whose large spins aren't parallel (spins opposed in all of the Fe1–Fe4 pairs at 2.44 Å, all of Fe1–Fe3 at 2.45 Å, none of Fe2–Fe3 at 2.47 Å and none of Fe2–Fe4 at 2.47 Å) lies 131 meV per Fe higher. An order that turns over less often, as with two layers up and two down, or unevenly, as with one spin in four, lies closer to parallel spins, at +56 meV per Fe with the full k-points, but isn't counted as the best other state. At least one more order whose period is longer than the shortest in its direction lies closer too, and isn't counted either. The list leaves out further states, from +85 up."]}}